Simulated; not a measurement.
{"formula": "Hf2PdZnGe2", "space_group": "Pmc2_1", "property": "Bader charges", "method": {"name": "r²SCAN, with Bader's analysis of the density", "program": "our DFT code", "known_error": "In our tests on over 100 crystals, our DFT code's and VASP's mean charges of an element differed by 0.01 e in the median, and by about 0.3 e at most, in perchlorates, where our DFT code's match a calculation with all the electrons."}, "notes": ["Sites are numbered by element in the order of the structure's list, and are given only where an element's atoms differ by 0.05 e or more.", "A Bader charge is not an oxidation state: in a salt it's usually smaller, and in an alloy it also counts how the atoms share the space.", "Our own script averages the atoms' charges, and gives any maximum of the density on a bond between two like atoms of a non-metal or metalloid to those atoms.", "Electrons between the atoms, as in an electride, count as an atom's unless the density has a maximum there.", "The values leave out spin–orbit coupling."], "values": {"mean_charges_e": {"Hf": 1.48, "Pd": -0.86, "Zn": 0.01, "Ge": -1.06}, "charges_of_unlike_sites_e": {"Hf1": 1.43, "Hf2": 1.53}, "mean_basin_volumes_Å3": {"Hf": 14.9, "Pd": 18.7, "Zn": 13.8, "Ge": 19.1}}, "structure": {"cell": {"a": 3.918, "b": 7.765, "c": 6.602}, "sites": [["Hf", "2a", 0, 0.0711, 0], ["Hf", "2b", 0.5, 0.4223, 0.053], ["Pd", "2a", 0, 0.3151, 0.3809], ["Zn", "2b", 0.5, 0.1846, 0.6833], ["Ge", "2a", 0, 0.3757, 0.7629], ["Ge", "2b", 0.5, 0.1251, 0.2927]], "relaxed_in": "r²SCAN", "starting_structure": "a calculated one, made by putting other elements into a structure from the Materials Project or the Crystallography Open Database and relaxing it with the learned potential PET-OMat"}, "ground_state": {"method": "r²SCAN", "program": "our DFT code", "energy_above_hull_meV_per_atom": 62, "magnetic_order": "none"}, "run_times": {"this_property": ["Our DFT code, r²SCAN single point with Bader charges (12 atoms, 450 k-points): 49 s on 16 vCPUs (Intel Xeon)."]}}